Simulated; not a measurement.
{"formula": "AuIrSe4", "space_group": "P2/m", "property": "elastic stiffness", "method": {"name": "r²SCAN, from the stresses under strains of about 1% with the atoms relaxed, at 0 K", "program": "dft", "known_error": "In our tests of r²SCAN on semiconductors and insulators without moments, the bulk modulus was typically 6% from the measured one (167 crystals), and the shear modulus 4%, mostly too high (57). The strained cells have tetrahedra with Blöchl's correction."}, "notes": ["The constants are the independent ones, in Voigt's notation, with x along a and y in the plane of a and b.", "The first three moduli are a polycrystal's, as Hill's means of Reuss's and Voigt's bounds, and they give the sound speeds and the Debye temperature. The hydrostatic bulk modulus is a single crystal's, in the limit of zero pressure. The minimum conductivity is Cahill's estimate of what vibrations alone would carry in the same solid fully disordered, at high temperature, and isn't the crystal's.", "An elastically stable crystal can still have unstable vibrations.", "The values leave out spin–orbit coupling."], "caution": "The crystal's structure or ground state is in some doubt; see the notes after the results.", "structure": {"cell": {"a": 4.908, "b": 3.737, "c": 7.24, "beta": 91.61}, "sites": [["Au", "1a", 0, 0, 0], ["Ir", "1f", 0, 0.5, 0.5], ["Se", "2m", 0.2975, 0, 0.3967], ["Se", "2n", 0.208, 0.5, 0.8182]], "relaxed_in": "r²SCAN", "starting_structure": "a calculated one from the Alexandria database"}, "values": {"bulk_modulus_GPa": 54.0, "shear_modulus_GPa": 38.0, "young_modulus_GPa": 92.4, "poisson_ratio": 0.21, "elastically_stable": true, "elastic_constants_GPa": {"C11": 83.2, "C12": 42.9, "C13": 13.2, "C22": 175, "C23": 33.6, "C33": 94.3, "C44": 44.2, "C55": 26.1, "C66": 46.4, "C15": 2.4, "C25": -16.9, "C35": -9.3, "C46": -9.7}, "density_g_per_cm3": 8.82, "hydrostatic_bulk_modulus_GPa": 49.0, "bulk_modulus_bounds_GPa": [49.0, 59.1], "shear_modulus_bounds_GPa": [35.2, 40.8], "universal_anisotropy_index": 1.0, "bulk_over_shear_modulus": 1.42, "young_moduli_along_x_y_z_GPa": [70.4, 135, 85.7], "linear_compressibilities_along_x_y_z_per_TPa": [9.45, 2.04, 8.91], "longitudinal_sound_speed_km_per_s": 3.45, "transverse_sound_speed_km_per_s": 2.08, "mean_sound_speed_km_per_s": 2.3, "debye_temperature_K": 244, "minimum_lattice_thermal_conductivity_W_per_m_K": 0.54}, "ground_state": {"method": "r²SCAN", "program": "dft", "energy_above_hull_meV_per_atom": 0, "magnetic_order": "none"}, "notes_on_the_results": {"notes": ["The remaining notes are on the crystal's structure and ground state.", "In r²SCAN, a gap as narrow as this crystal's is often half the real one, or less."]}, "run_times": {"this_property": ["r²SCAN relaxation in a fixed cell for the elastic constants, 8 runs (6 atoms, 2,520 k-points): from 39 s to 62 s (both of those: 4 steps) on 16 vCPUs (AMD EPYC), summing to 6.7 min."]}}